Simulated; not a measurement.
{"formula": "Ba2MnInS5", "space_group": "Cmc2_1", "property": "magnetic ground state among collinear orders", "method": {"name": "r²SCAN+rVV10", "program": "dft", "known_error": "On insulators without a U in our tests, it told rightly whether a magnet has a net moment or is an antiferromagnet in 124 of 135, missed measured ordered moments by 0.4 μB on average, and gave an order to 9 of 22 that really have none. Its competing phases and elements may have used any of our builds. Put on one zero, their energies agreed within 0.13 meV per atom in nine of ten, but about one magnetic run in fifty ended in another state."}, "notes": ["The moments are spins alone, and a site's is that within a sphere whose radius is about 0.4 of its atom's shortest bond.", "A label such as S5 counts that element's sites, in the structure's order.", "Without a U, the gap in r²SCAN+rVV10 of a compound with moments on an open d shell can be several times too narrow."], "caution": "Some of these results are doubtful; see the notes after them.", "structure": {"cell": {"a": 4.128, "b": 17.627, "c": 12.388}, "sites": [["Ba", "4a", 0, 0.1237, 0], ["Ba", "4a", 0, 0.1251, 0.3666], ["Mn", "4a", 0, 0.4375, 0.2475], ["In", "4a", 0, 0.2061, 0.6683], ["S", "4a", 0, 0.039, 0.6703], ["S", "4a", 0, 0.3063, 0.036], ["S", "4a", 0, 0.3115, 0.3165], ["S", "4a", 0, 0.3466, 0.6825], ["S", "4a", 0, 0.4953, 0.4066]], "relaxed_in": "r²SCAN+rVV10", "starting_structure": "a calculated one from the Alexandria database"}, "values": {"magnetic_order": "antiferromagnetic", "kind_of_order_is_decided_in_this_method": true, "net_moment_μB_per_formula_unit": 0.0, "site_moments_μB": {"Mn": [3.46, -3.46], "S5": [0.07, -0.07]}, "list_of_orders": [{"order": "the ground state's order (spins opposed in all of the Mn–Mn pairs at 4.13 Å, all at 6.57 Å and half at 9.05 Å)", "energy_meV_per_magnetic_atom": -61}, {"order": "spins opposed in all of the Mn–Mn pairs at 4.13 Å, half at 6.57 Å and half at 9.05 Å", "energy_meV_per_magnetic_atom": -52}, {"order": "spins opposed in all of the Mn–Mn pairs at 4.13 Å, none at 6.57 Å and half at 9.05 Å", "energy_meV_per_magnetic_atom": -43}, {"order": "parallel spins", "energy_meV_per_magnetic_atom": 0}]}, "ground_state": {"method": "r²SCAN+rVV10", "program": "dft", "energy_above_hull_meV_per_atom": 83}, "notes_on_the_results": {"notes": ["By their coarse meshes of k-points, the list's energies can be several meV off.", "Spins are opposed in all of the Mn–Mn pairs at 4.13 Å. The spins form alternating (112) layers, 3.4 Å apart.", "This is the lowest state found from 17 collinear starts. The list's distances and energies, per Mn, are from rougher runs with fewer k-points, on one structure close to the final one. With the two compared states relaxed and with the full k-points, this state lies 18.6 meV per Mn below parallel spins. The list leaves out further states, from +3.5 up. In the list, the state at 0 is a metal."]}}